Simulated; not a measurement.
{"formula": "CdS", "space_group": "P6_3mc", "property": "surface energy and band edges", "of": {"face": "(1 0 -1 0)", "termination": "half a plane of Cd2S2, with CdS at 1.20 Å beneath it as cut"}, "method": {"name": "r²SCAN+rVV10 on a slab, with HSE06 for the band edges that are marked so", "program": "dft", "known_error": "In our tests on ten faces, ionisation energies were on average 0.4 eV off in HSE06 and 0.8 in r²SCAN, and up to 1.1 and 1.7 too low (MgO), and seven faces' affinities 0.3 and 0.4 eV off on average, and up to 0.9 and 1.2; the surface energy is untested."}, "notes": ["The band edges are the crystal's own, and leave out the face's states in the gap.", "The cut leaves half of one plane on each side, and a face that ends in a whole plane can have very different values.", "The cut breaks 10.7 Cd–S (2.53 to 2.54 Å) bonds per nm², for the two new faces together.", "The slab is bare and stoichiometric. A learned potential (PET-OMat) chose its cut and starting positions, from which r²SCAN+rVV10 relaxed it, with its middle held. A reconstruction may have been missed.", "The remaining notes are on the crystal's structure and ground state.", "A crystal with this formula and space group has been made, but this one began from another, predicted structure, and needn't have the same arrangement of atoms.", "The gap in r²SCAN+rVV10 is typically 20 to 30% too narrow, by our tests."], "caution": "Some of these results are doubtful; see the notes after them.", "values": {"surface_energy_J_per_m2": 0.7, "ionisation_energy_eV": 6.46, "electron_affinity_eV": 4.9, "ionisation_energy_hse06_eV": 6.83, "electron_affinity_hse06_eV": 4.65, "gap_at_face_eV": 1.44, "filled_surface_states_above_valence_top_eV": 0.12, "tensile_surface_stress_averaged_over_directions_N_per_m": 0.2, "outer_atoms_move_out_from_slab_middle_A": {"Cd": -0.59, "S": 0.17}}, "measured": ["Measured on CdS (wurtzite, P63mc): electron affinity 4.73 eV.", "Measured on CdS (phase not stated): ionisation energy 7.26 eV (photothreshold)."], "structure": {"cell": {"a": 4.141, "c": 13.489}, "sites": [["Cd", "2a", 0, 0, 0], ["Cd", "2b", "1/3", "2/3", 0.2502], ["S", "2a", 0, 0, 0.188], ["S", "2b", "1/3", "2/3", 0.4382]], "relaxed_in": "r²SCAN+rVV10", "starting_structure": "a calculated one from the Alexandria database", "slab": {"atoms": 40, "thickness_A": 17.9, "surface_cell": {"a": 4.14, "b": 13.49, "gamma": 90.0}}}, "ground_state": {"method": "r²SCAN+rVV10", "program": "dft", "energy_above_hull_meV_per_atom": 0, "magnetic_order": "none"}, "notes_on_the_results": {"notes": ["Relaxing forms new Cd–S bonds of 2.47 Å in place of severed ones.", "It moves Cd atoms by up to 1.7 Å, so the values are of a face that has rearranged, and may no longer end as it was cut.", "Another cut of this face gives 0.65 J/m²."]}, "run_times": {"this_property": ["The learned potential PET-OMat, first guess at the structure, which DFT may not use (8 atoms): 11 s on 4 vCPUs (AMD EPYC).", "The learned potential PET-OMat, screening and relaxations of candidate slabs, 3 runs (at most 128 atoms): from 44 s (1 face) to 6.5 min (14 faces) on 16 vCPUs, summing to 8.3 min.", "r²SCAN+rVV10 relaxation in a fixed cell, 9 runs (cell with vacuum): from 30 s (24 atoms, 8 k-points, 5 steps) to 1.9 min (40 atoms, 27 k-points, 3 steps) on 16 vCPUs (AMD EPYC), summing to 8.4 min.", "r²SCAN+rVV10 single point, 13 runs: from 18 s (24 atoms, 10 k-points, cell with vacuum) to 4.6 min (80 atoms, 28 k-points, cell with vacuum) on 16 vCPUs (AMD EPYC), summing to 17 min.", "r²SCAN+rVV10 single point, 9 runs: from 10 s (8 atoms, 72 k-points) to 58 s (24 atoms, 10 k-points, cell with vacuum) on 4 vCPUs (AMD EPYC), summing to 4.1 min.", "r²SCAN+rVV10 single point with band energies, 4 runs (cell with vacuum): from 78 s (40 atoms, 10 k-points, bands at 21 k-points) to 3.1 min (40 atoms, 56 k-points, bands at 24 k-points) on 16 vCPUs (AMD EPYC), summing to 8.3 min.", "r²SCAN+rVV10 single point with band energies, 2 runs (8 atoms, bands at 1 k-point): 8 s (72 k-points) and 8 s (50 k-points) on 4 vCPUs (AMD EPYC).", "HSE06 single point (8 atoms, 72 k-points): 14 s on 16 vCPUs (AMD EPYC).", "HSE06 single point, 4 runs (cell with vacuum): from 3.1 min (24 atoms, 3 k-points) to 14 min (24 atoms, 10 k-points) on 16 vCPUs (AMD EPYC), summing to 27 min.", "Together these used 19 vCPU-hours.", "These runs were for 5 cuts of its faces together."]}}